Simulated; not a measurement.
{"material": "amorphous SiO₂/largely crystalline HfO₂ with an oxide layer of Cs, at 3.6×10¹⁴ cations/cm²", "family": "thinner and thicker dipole layers between amorphous silica and largely crystalline hafnia", "design": {"dopant": "Cs", "codopant": null, "share": 50, "cations": 4}, "added_cations_1e14_per_cm2": {"Cs": 3.63}, "method": "Learned potentials made this structure. NEP89 quenched the two films, and PET-MAD relaxed them, and then, with every mass set to 25 u, melted the middle of the stack at 5000 K, held it at 3200 K for 4.5 ps, cooled it to 1400 K in 9 ps and then to 100 K, and relaxed it. r²SCAN at 500 eV (PAW, Γ point, dipole correction) then relaxed it for up to 12 steps, towards 0.12 eV/Å. Atoms tagged 0 stayed where the potentials put them, and those tagged 2 moved as one body. The undoped stacks' and crystalline oxides' values were calculated beforehand in the DFT code, with the same PAW files. A threshold shift is the vacuum step of a blank, which is the same stack with a layer of HfO₂, less this stack's. The blank's layer has as many cations as this one. What HSE06 adds to the blank is taken from a blank with eight. No cell was tested for whether bonds still join the silica to the hafnia.", "check_against_measurements": "At this dose the method failed its check. With La, Al and Y, mean shifts from the blank were 0.165 V off, where predicting no shift gives 0.166, though the three came out in the measured order. From the stack with no layer, which wasn't the check's zero, they were 0.05 V off. The measured values were interpolated or scaled from other doses, and the other elements and quantities are unchecked at this one. No measured shift was compared for Cs.", "limits": "There is no silicon channel, gate metal or fixed charge, and the layer was put at the interface by hand. The potentials have no explicit long-range electrostatics. PET-MAD's energies favour large dipoles more than r²SCAN's do, so it probably exaggerates differences between layers. The slab's free faces can set its gap. The melt's height is fixed by an assumed volume for each oxide, which the added thickness mostly repeats.", "note": "This is one small glass. Its step scatters from glass to glass by 0.6 to 1.2 V, depending on the layer, so only the mean of many is a prediction. A state's shares are as the DFT code divides it among the atoms, and another division would give other shares.", "zero_of_the_shifts": "The blank only adds HfO₂ to HfO₂, which should shift nothing, yet its vacuum step lies 0.21 ± 0.05 V from that of the stack with no layer, for an unknown cause. So the zero of these shifts is unsure by about that much, and those from the blank were mostly more negative than the measured ones.", "threshold_shift_of_all_cells_V": {"mean": -1.535, "standard_error": 0.116, "cells": 126, "mean_from_the_stack_with_no_layer": -1.317}, "r2SCAN": {"vacuum_step_hafnia_less_silica_eV": 3.242, "slab_gap_eV": 0.892, "highest_filled_state_shares": {"O": 0.93, "Si": 0.0, "Hf": 0.05, "Cs": 0.02}, "lowest_empty_state_shares": {"O": 0.7, "Si": 0.3, "Hf": 0.0, "Cs": 0.01}, "threshold_shift_V": -4.57, "largest_force_left_eV_per_angstrom": 0.073, "dopants": {"Cs": {"effective_coordination_number": 4.26, "oxygen_bond_angstrom": 2.97, "share_of_its_oxygens_on_Si": 0.14, "share_of_its_oxygens_on_Hf": 0.86}}, "Si_O_Si_bridges": 48, "oxygens_on_one_Si": 0, "O_O_bonds": 0}, "structure_from_the_learned_potentials": {"cell_angstrom": [10.5, 10.5, 29.0], "elements": "O Si O O Si O O O Si O O O Si Si O O Si O O Si Si Si O O O O O O O Si Si O O Si O Si Si O Si O O O O O O O Si O O Si O Si O Si O Si O O O Si O O O Si O O Si Si O O O O O O Hf O O Hf O Hf O Hf O O Hf O O O O O O Hf O O Hf Hf O O Hf O Hf O O O O O O Hf Hf Hf O Hf O Hf Hf O Hf O O O O Hf O O O Hf Hf O O Hf O O O Hf O O Hf O O O Hf O O O Cs Cs Cs O Cs O", "tags": "111010011110011110000000011011011100110100001000111110100110100100001011222122221211212122112121111122112111112221121122112212211222121112221221111111", "positions_angstrom": [[0.376, 8.377, 12.613], [9.707, 9.441, 12.208], [5.973, 6.184, 9.357], [5.727, 4.44, 7.557], [4.098, 8.183, 11.915], [9.86, 3.636, 6.157], [4.069, 10.345, 7.896], [7.529, 7.864, 10.651], [0.704, 1.54, 12.099], [6.859, 3.906, 9.957], [5.617, 8.029, 12.586], [3.89, 1.062, 5.553], [5.192, 7.603, 6.341], [6.14, 1.2, 11.113], [0.955, 4.638, 10.178], [3.242, 5.719, 9.361], [1.639, 5.949, 9.45], [2.062, 2.992, 5.906], [9.553, 6.292, 6.315], [6.739, 4.906, 8.714], [4.602, 10.347, 6.35], [10.162, 10.208, 6.783], [0.714, 2.523, 8.093], [4.682, 3.587, 5.469], [3.867, 2.398, 7.812], [8.26, 8.982, 12.878], [2.227, 1.262, 12.571], [0.279, 1.008, 5.986], [8.943, 2.339, 9.438], [8.499, 8.646, 9.583], [3.622, 2.554, 6.192], [1.334, 7.194, 10.47], [4.849, 1.538, 12.06], [6.948, 8.711, 11.899], [6.201, 0.14, 6.518], [4.479, 6.776, 9.185], [1.3, 7.151, 12.085], [0.603, 1.413, 10.505], [4.22, 1.172, 8.838], [3.212, 0.961, 10.104], [7.399, 4.626, 5.581], [4.439, 8.884, 5.643], [8.222, 4.952, 8.028], [5.248, 6.187, 5.546], [5.682, 1.364, 9.559], [1.017, 6.368, 8.022], [5.783, 4.693, 5.964], [9.318, 7.638, 8.651], [0.616, 5.723, 12.513], [0.167, 4.443, 11.593], [3.625, 9.703, 12.118], [3.474, 0.751, 11.69], [10.196, 0.411, 12.721], [8.778, 4.847, 6.481], [6.49, 10.154, 11.373], [7.301, 9.563, 7.02], [8.658, 9.953, 6.242], [0.48, 3.107, 12.486], [2.873, 7.3, 12.587], [10.303, 7.266, 7.406], [7.436, 2.07, 11.558], [10.142, 0.188, 8.337], [4.367, 7.405, 7.711], [8.133, 3.159, 10.563], [7.586, 9.566, 8.623], [0.325, 8.695, 6.752], [10.347, 1.604, 9.104], [0.586, 2.57, 6.478], [9.071, 4.257, 11.322], [6.732, 8.081, 6.618], [9.473, 9.479, 10.607], [4.278, 7.887, 10.349], [8.778, 9.416, 21.517], [5.279, 6.694, 21.716], [1.78, 8.168, 23.102], [0.091, 6.412, 15.925], [3.521, 1.772, 23.526], [0.026, 0.331, 21.996], [5.272, 4.164, 21.519], [0.026, 5.58, 22.002], [8.668, 5.291, 17.879], [5.281, 8.167, 23.106], [3.562, 5.343, 19.886], [1.854, 0.063, 17.889], [7.027, 0.33, 22.003], [5.295, 7.787, 17.79], [7.025, 1.769, 23.531], [1.979, 2.562, 17.774], [0.029, 9.463, 23.469], [1.777, 6.693, 21.714], [5.299, 0.053, 17.853], [8.824, 3.932, 19.364], [1.776, 1.444, 21.71], [8.678, 0.059, 17.872], [8.773, 2.916, 23.107], [1.727, 9.174, 19.35], [3.572, 0.086, 19.879], [8.585, 2.561, 17.779], [7.005, 1.396, 18.353], [8.601, 7.792, 17.738], [1.773, 2.915, 23.103], [7.032, 9.463, 23.479], [1.896, 5.3, 17.89], [0.03, 2.793, 19.374], [3.528, 7.024, 23.526], [6.993, 0.088, 19.89], [3.547, 2.816, 19.738], [5.272, 3.949, 19.39], [0.013, 1.35, 17.811], [3.552, 6.623, 18.308], [0.025, 1.769, 23.527], [3.527, 5.58, 22.001], [8.778, 6.694, 21.715], [3.55, 1.377, 18.326], [1.744, 3.927, 19.358], [8.776, 1.446, 21.713], [0.029, 6.543, 17.8], [3.553, 8.069, 19.705], [3.531, 9.466, 23.477], [0.03, 7.021, 23.53], [0.06, 1.521, 15.936], [8.837, 9.175, 19.345], [5.284, 9.414, 21.521], [5.277, 1.442, 21.717], [6.998, 5.338, 19.894], [8.78, 8.167, 23.103], [7.026, 5.579, 22.004], [0.025, 5.273, 19.808], [1.951, 7.802, 17.752], [3.526, 0.33, 22.0], [7.016, 4.212, 23.48], [1.783, 9.415, 21.516], [0.028, 8.039, 19.374], [5.273, 2.918, 23.105], [7.017, 8.071, 19.707], [0.022, 0.018, 19.826], [5.284, 9.193, 19.378], [8.767, 4.166, 21.522], [7.031, 7.02, 23.531], [1.773, 4.164, 21.52], [7.013, 6.6, 18.327], [0.019, 4.212, 23.476], [3.522, 4.215, 23.477], [7.009, 2.829, 19.751], [2.08, 4.023, 15.27], [8.804, 3.934, 15.259], [7.177, 9.277, 15.698], [5.279, 2.522, 17.846], [1.615, 9.336, 15.335], [5.279, 5.318, 17.882]]}, "structure_after_r2SCAN": {"cell_angstrom": [10.5, 10.5, 29.0], "elements": "O Si O O Si O O O Si O O O Si Si O O Si O O Si Si Si O O O O O O O Si Si O O Si O Si Si O Si O O O O O O O Si O O Si O Si O Si O Si O O O Si O O O Si O O Si Si O O O O O O Hf O O Hf O Hf O Hf O O Hf O O O O O O Hf O O Hf Hf O O Hf O Hf O O O O O O Hf Hf Hf O Hf O Hf Hf O Hf O O O O Hf O O O Hf Hf O O Hf O O O Hf O O Hf O O O Hf O O O Cs Cs Cs O Cs O", "tags": "111010011110011110000000011011011100110100001000111110100110100100001011222122221211212122112121111122112111112221121122112212211222121112221221111111", "positions_angstrom": [[0.419, 8.428, 12.61], [9.716, 9.452, 12.232], [5.979, 6.19, 9.328], [5.727, 4.44, 7.557], [4.113, 8.181, 11.913], [9.86, 3.636, 6.157], [4.069, 10.345, 7.896], [7.527, 7.866, 10.654], [0.698, 1.562, 12.108], [6.854, 3.9, 9.941], [5.621, 8.011, 12.573], [3.89, 1.062, 5.553], [5.192, 7.603, 6.341], [6.15, 1.181, 11.103], [0.956, 4.654, 10.182], [3.24, 5.72, 9.336], [1.637, 5.965, 9.47], [2.062, 2.992, 5.906], [9.553, 6.292, 6.315], [6.739, 4.906, 8.714], [4.602, 10.347, 6.35], [10.162, 10.208, 6.783], [0.714, 2.523, 8.093], [4.682, 3.587, 5.469], [3.867, 2.398, 7.812], [8.277, 8.973, 12.886], [2.224, 1.269, 12.534], [0.279, 1.008, 5.986], [8.938, 2.349, 9.396], [8.502, 8.648, 9.606], [3.622, 2.554, 6.192], [1.34, 7.212, 10.475], [4.854, 1.542, 12.023], [6.959, 8.704, 11.93], [6.201, 0.14, 6.518], [4.479, 6.776, 9.185], [1.314, 7.18, 12.107], [0.585, 1.413, 10.502], [4.22, 1.172, 8.838], [3.205, 0.976, 10.084], [7.399, 4.626, 5.581], [4.439, 8.884, 5.643], [8.222, 4.952, 8.028], [5.248, 6.187, 5.546], [5.69, 1.343, 9.535], [1.017, 6.368, 8.022], [5.783, 4.693, 5.964], [9.318, 7.638, 8.651], [0.579, 5.766, 12.501], [0.158, 4.469, 11.604], [3.637, 9.704, 12.068], [3.473, 0.754, 11.678], [10.174, 0.444, 12.72], [8.778, 4.847, 6.481], [6.506, 10.142, 11.369], [7.301, 9.563, 7.02], [8.658, 9.953, 6.242], [0.473, 3.126, 12.456], [2.897, 7.283, 12.559], [10.303, 7.266, 7.406], [7.445, 2.062, 11.522], [10.142, 0.188, 8.337], [4.367, 7.405, 7.711], [8.14, 3.161, 10.549], [7.586, 9.566, 8.623], [0.325, 8.695, 6.752], [10.347, 1.604, 9.104], [0.586, 2.57, 6.478], [9.07, 4.283, 11.268], [6.732, 8.081, 6.618], [9.482, 9.479, 10.616], [4.291, 7.886, 10.335], [9.571, 10.136, 21.762], [6.072, 7.413, 21.961], [2.573, 8.887, 23.347], [0.835, 7.09, 16.183], [4.314, 2.492, 23.771], [0.818, 1.051, 22.241], [6.065, 4.884, 21.764], [0.819, 6.3, 22.248], [9.47, 6.044, 18.151], [6.074, 8.886, 23.352], [4.349, 6.059, 20.109], [2.626, 0.798, 18.092], [7.82, 1.049, 22.248], [6.101, 8.542, 18.035], [7.818, 2.489, 23.776], [2.765, 3.304, 18.027], [0.822, 10.182, 23.714], [2.57, 7.413, 21.959], [6.11, 0.798, 18.098], [9.6, 4.668, 19.635], [2.568, 2.163, 21.955], [9.473, 0.803, 18.086], [9.566, 3.636, 23.352], [2.522, 9.919, 19.58], [4.35, 0.797, 20.095], [9.367, 3.318, 18.04], [7.793, 2.142, 18.618], [9.361, 8.559, 17.952], [2.566, 3.635, 23.348], [7.825, 10.183, 23.724], [2.676, 6.035, 18.136], [0.82, 3.532, 19.623], [4.321, 7.743, 23.771], [7.8, 0.8, 20.117], [4.343, 3.529, 19.98], [6.059, 4.687, 19.643], [0.807, 2.106, 18.081], [4.342, 7.366, 18.555], [0.818, 2.488, 23.772], [4.32, 6.3, 22.246], [9.571, 7.413, 21.96], [4.342, 2.11, 18.573], [2.548, 4.661, 19.622], [9.569, 2.166, 21.959], [0.825, 7.247, 18.099], [4.342, 8.792, 19.938], [4.324, 10.185, 23.722], [0.823, 7.74, 23.775], [0.812, 2.328, 16.181], [9.616, 9.924, 19.586], [6.077, 10.134, 21.766], [6.07, 2.162, 21.962], [7.79, 6.048, 20.129], [9.573, 8.887, 23.349], [7.819, 6.298, 22.249], [0.822, 6.008, 20.03], [2.74, 8.545, 17.969], [4.319, 1.049, 22.245], [7.809, 4.931, 23.726], [2.576, 10.134, 21.761], [0.812, 8.772, 19.582], [6.066, 3.637, 23.35], [7.809, 8.79, 19.968], [0.811, 0.75, 20.032], [6.076, 9.927, 19.637], [9.56, 4.886, 21.768], [7.823, 7.739, 23.776], [2.566, 4.884, 21.765], [7.803, 7.348, 18.595], [0.811, 4.931, 23.722], [4.315, 4.934, 23.722], [7.788, 3.547, 20.013], [2.694, 4.679, 15.605], [9.475, 4.745, 15.619], [7.909, 10.038, 15.99], [6.07, 3.272, 18.084], [1.842, 9.917, 15.63], [6.075, 6.069, 18.125]]}, "run_times": ["melt and quench of 2 cells with the learned potential PET-MAD, 64 runs (150 atoms): 2,106 to 4,467 s each on 4 vCPUs (AMD EPYC, Intel Xeon).", "r²SCAN relaxation, 127 runs (150 atoms): 109 to 1,030 s each on 16 vCPUs (AMD EPYC, Intel Xeon).", "HSE06 single point, 4 runs (150 atoms): 405 to 669 s each on 16 vCPUs (AMD EPYC, Intel Xeon)."]}